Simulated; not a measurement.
{"formula": "Ba5Sn4", "space_group": "C2/m", "property": "orbital make-up of the electronic states", "method": {"name": "r²SCAN, with Löwdin's projections of the states", "program": "our DFT code", "known_error": "In our tests on 61 crystals, our DFT code and VASP agreed within 0.05 eV on a centre and 1 point on a share nine times in ten, but another choice of orbitals often changes a share by 10 to 60% of itself, and typically moves a centre by 0.1 eV, or by 0.3 for an early metal's d and 0.7 for a metal's p."}, "notes": ["Our DFT code projects the states on free atoms' orbitals, made orthogonal by Löwdin's method, and our own script averages over energy, so counts and shares are approximate.", "A shell's centre is the mean energy of the middle 80% of its filled states, over all its element's atoms, and its marks are the means around their 10% and 90% points. Its count includes its share of the bonds, so a formally empty shell has one too.", "Energies are from the Fermi level, and states are counted down to −17 eV. A shell may have gaps between its marks, so its centre is a mean and needn't be a level. Weight in a distant band can pull a mark far out, and the centre too.", "Densities of states are of both spins, and are converged to about 5%, except beside narrow peaks and in dips. Those at the Fermi level are averaged over about 0.1 eV, so beside a steep edge they take in its tail.", "The rest of the states lies in shells that aren't named, such as most elements' outer s, or in no orbital, as between the atoms. Most metals' empty p shells aren't projected on, so their neighbours' counts and shares take in part of that weight.", "The empty d shell of Ba is projected on for the shares, and not for the counts.", "The d shell of Ba is wide enough to take in part of the neighbours' states, so its weight at the Fermi level can be too high.", "These states are calculated without spin–orbit coupling, which would split Ba 5p and Sn 5p."], "values": {"filled_shells": {"Ba 5p": {"electrons_per_atom": 6.0, "centre_eV": -14.4, "lower_mark_eV": -14.8, "upper_mark_eV": -14.2}, "Sn 5s": {"electrons_per_atom": 1.6, "centre_eV": -6.96, "lower_mark_eV": -8.4, "upper_mark_eV": -4.9}, "Sn 5p": {"electrons_per_atom": 3.8, "centre_eV": -1.62, "lower_mark_eV": -4.4, "upper_mark_eV": -0.7}}, "states_at_the_fermi_level_per_eV_per_atom": 0.19, "mean_states_per_eV_per_atom_in_ranges_from_the_fermi_level": {"−1.5 to 0 eV": 0.68, "−0.3 to 0 eV": 0.13, "0 to 0.3 eV": 0.59, "0 to 1.5 eV": 0.84}, "shares_at_the_fermi_level_percent": {"Ba 5d": 60, "Sn 5p": 27, "Sn 5s": 2, "the rest": 11}, "states_at_the_fermi_level_per_eV_per_atom_of_its_element": {"Ba 5d": 0.2, "Sn 5s": 0.009, "Sn 5p": 0.11}}, "structure": {"cell": {"a": 12.44, "b": 5.437, "c": 11.889, "beta": 112.76}, "sites": [["Ba", "2a", 0, 0, 0], ["Ba", "4i", 0.0963, 0, 0.3964], ["Ba", "4i", 0.2439, 0, 0.8242], ["Sn", "4i", 0.3882, 0, 0.3881], ["Sn", "4i", 0.4473, 0, 0.1686]], "relaxed_in": "r²SCAN", "starting_structure": "a calculated one from the Alexandria database"}, "ground_state": {"method": "r²SCAN", "program": "our DFT code", "energy_above_hull_meV_per_atom": 27, "magnetic_order": "none"}, "notes_on_the_results": {"notes": ["Within 1.5 eV of the Fermi level the density of states, per eV and atom and averaged over about 0.1 eV, is highest (1.40) at −0.85 eV. It stays above half of that from −2.03 to −0.63 eV, which reaches beyond those 1.5 eV. Within 1.5 eV of the Fermi level it is lowest (0.13) at −0.10 eV."]}, "run_times": {"this_property": ["Our DFT code, r²SCAN single point with density of states, 2 runs (9 atoms, 8×8×8 k-mesh, 14×14×14 k-mesh for the density of states): 1.8 to 2.4 min each on 16 vCPUs (AMD EPYC).", "Of these, the runs added for the analysis of the shells (methods run: r²SCAN) used 38 vCPU-minutes.", "Of these, the runs added for the analysis of the Fermi level (methods run: r²SCAN) used 29 vCPU-minutes.", "A calculation may also rest on runs that weren't added for it."]}}